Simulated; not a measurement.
{"formula": "Ni3Pt13", "space_group": "Amm2", "property": "plasma frequency and Fermi velocity", "method": {"name": "r²SCAN", "program": "The DFT code and BoltzTraP2 26.3.1", "known_error": "In our tests on 28 metals, its plasma frequencies missed the measured ones by 13% in the median and were mostly too high, most of all in the magnets Fe and FeSn, at 1.7 and 2.6 times the measured."}, "notes": ["BoltzTraP2 interpolated the bands from 7212 irreducible k-points. The sums over the Fermi surface are at 300 K, without spin–orbit coupling. The plasma frequency is Drude's, unscreened. All electrons are taken to have one mean free path λ, which isn't calculated. Correlations that make electrons heavier are left out.", "These are the figures of the magnetic order that is given, and can change much with that order.", "The remaining notes are on the crystal's structure and ground state.", "r²SCAN can give a metal moments that are too large, or that the real one lacks, and can choose the wrong order."], "structure": {"cell": {"a": 7.758, "b": 7.778, "c": 7.756}, "sites": [["Ni", "2a", 0, 0, 0], ["Ni", "4c", 0.2497, 0, 0.2507], ["Pt", "2a", 0, 0, 0.4912], ["Pt", "2b", 0.5, 0, 0.0093], ["Pt", "2b", 0.5, 0, 0.4981], ["Pt", "4c", 0.2445, 0, 0.752], ["Pt", "4d", 0, 0.242, 0.246], ["Pt", "4e", 0.5, 0.248, 0.2526], ["Pt", "8f", 0.2455, 0.2457, 0.001]], "relaxed_in": "r²SCAN", "starting_structure": "a calculated one from the Alexandria database"}, "values": {"plasma_frequency_eV": 5.0, "rms_fermi_velocity_1e5_m_per_s": 3.52, "resistivity_times_mean_free_path_1e-16_ohm_m2": 8.37, "lowest_plasma_frequency_eV": 4.77, "highest_plasma_frequency_eV": 5.12, "resistivity_times_mean_free_path_along_best_axis_1e-16_ohm_m2": 7.97, "resistivity_times_mean_free_path_along_worst_axis_1e-16_ohm_m2": 9.28, "spin_polarisation_of_current_percent": 23}, "ground_state": {"method": "r²SCAN", "program": "dft", "energy_above_hull_meV_per_atom": 23, "magnetic_order": "ferromagnetic"}, "notes_on_the_results": {"notes": ["The plasma frequency is 5.12 eV along b, 5.10 along c and 4.77 along a, with a root mean square of 5.00.", "The resistivity times λ is 7.97 × 10⁻¹⁶ Ω m² along b, 7.98 along c and 9.28 along a, with a harmonic mean of 8.37.", "The mean plasma frequency is 3.92 eV for the majority spin and 3.11 eV for the minority spin, which add in squares. In these sums the two spins have 0.35 and 0.78 states per eV and atom, with root-mean-square velocities of 4.98 and 2.63 × 10⁵ m/s. With one relaxation time, the current's spin polarisation is 23%, in favour of the majority spin."]}, "run_times": {"this_property": ["r²SCAN single point with band energies, 55 runs (16 atoms, 480 k-points, spin-polarised): from 79 s (bands at 62 k-points) to 2.9 min (bands at 268 k-points) on 16 vCPUs (AMD EPYC), summing to 2.0 h.", "BoltzTraP2, band interpolation and Boltzmann transport, 5 runs (16 atoms): from 21 s (42 bands, 154 irreducible k-points) to 85 s (42 bands, 2,618 irreducible k-points) on 4 vCPUs (AMD EPYC), summing to 3.1 min.", "BoltzTraP2, band interpolation and Boltzmann transport (16 atoms, 42 bands, 7,212 irreducible k-points): 3.5 min on 32 vCPUs (AMD EPYC).", "Together these used 34 vCPU-hours."]}}